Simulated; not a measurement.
{"material": "amorphous Ni₆₆Hf₂₈Si₆", "family": "amorphous metals", "design": {"base": "Ni", "second": "Si", "second_percent": 6, "third": "Hf", "third_percent": 28, "fourth": null, "fourth_percent": 0}, "nominal_atomic_percent": {"Hf": 28.0, "Ni": 66.0, "Si": 6.0}, "method": "The learned potential PET-MAD-S 1.6 cooled 6 melts of about 100 atoms (starting temperature 2200 to 2600 K) at 24 to 29 K/ps, with its pressure corrected to DFT's, to 45% of their starting temperature, and then to 300 K in a few ps. r²SCAN then relaxed each glass's atoms and volume at 0 K. So fast a quench leaves more disorder than a real glass has, and the composition may really crystallise or unmix. VASP then calculated the cells in r²SCAN at one k-point, without spin. A cell counts as relaxed if no force is over 0.15 eV/Å. For the moduli, our DFT code relaxed the atoms of each cell further, to a tolerance of 0.01 eV/Å, in r²SCAN at one k-point, at VASP's volume and with spin treated as in VASP. In the cells that gave moduli, atoms moved by up to 0.53 Å, so some of the moduli are of a slightly different structure from the other values'. Our DFT code then relaxed the atoms again under each of six strains, at ±1%. A cell gives no moduli if an atom then moves by over 0.15 Å. The cells that stay elastic may be stiffer than the others. A standard error from two or three cells can be far too small. One k-point is coarse for a metal, so a finer mesh could move the moduli either way. The moduli are Voigt's averages, an upper bound. Neighbours are counted within the mean of their solid-angle shells, and their means are over the atoms. The mean bond length averages each kind of bond's median. In the list of neighbours alone, the pairs of Hf with any metal are instead counted up to the first minimum in each pair's radial distribution function, pooled over our metallic glasses: 4.02 Å for Hf–Hf and 3.62 Å for Hf–Ni. Those minima are broad, and cutoffs that were 0.1 Å shorter would lower the count around Hf by 3%. The longest of those pairs needn't touch. The solid-angle shells leave out a large atom's furthest neighbours, so the mean coordination number is under this list's average of 13.0, and the mean bond length is shorter than it would be over this list's pairs. Counts up to those minima weren't in the check against measurements. The formation energy is from the elements' crystals and molecules, whose runs had their own cutoff and k-meshes, with no correction.", "check_against_measurements": {"summary": "Against measurements on amorphous metals, this method's mean error, and its root-mean-square error in a change, were: density 3% high and 9% (31 cases); Young's modulus 9% low and 17% (58 cases, and 2 with no value). Over amorphous materials of all sorts, they were 1% high and 2% for 50 bond lengths, and 1% high and 13% for 53 coordination numbers. No formation energy or thermal conductivity was compared. Magnetisations were compared almost only for alloys rich in Fe, Co and Ni. The spins start parallel, so a dilute alloy can keep a moment here and really be no ferromagnet, as Co₄₅Y₅₅ did, with 0.12 T. Moduli for which DFT relaxed the atoms under strain, as here, weren't compared with measurements. In those that were, a learned potential proposed how the atoms shift, which relaxes them less fully, and so gives stiffer values. So this record's method is probably further below measured moduli, on average, than that comparison shows.", "properties": {"density": {"bar": "missed, with an error in a change of 9%, against a bar of 5.5% and 80% for predicting no change", "least_change_taken_as_resolved": "10%"}, "Young's modulus": {"bar": "unchecked", "least_change_taken_as_resolved": "22%"}}}, "known_limit": "The mean bond length averages each kind of bond's median length, by their numbers. So it isn't a true mean, and can't show a tail of long bonds.", "caution": "Some of these results are doubtful; see the notes after them.", "density_g_per_cm3": {"mean": 11.186, "standard_error": 0.006, "cells": 6}, "youngs_modulus_gpa": {"mean": 114.997, "standard_error": 1.817, "cells": 3}, "mean_coordination": {"mean": 11.88, "standard_error": 0.024, "cells": 6}, "mean_bond_length_angstrom": {"mean": 2.645, "standard_error": 0.003, "cells": 6}, "formation_energy_ev_per_atom": {"mean": -0.413, "standard_error": 0.005, "cells": 6}, "reuss_lower_bound_on_youngs_modulus_gpa": 99.125, "neighbours": {"Hf": {"Hf": {"number": 4.488, "median_distance_angstrom": 3.372}, "Ni": {"number": 11.06, "median_distance_angstrom": 2.709}, "Si": {"number": 0.792, "median_distance_angstrom": 2.858}}, "Ni": {"Hf": {"number": 4.692, "median_distance_angstrom": 2.709}, "Ni": {"number": 6.399, "median_distance_angstrom": 2.544}, "Si": {"number": 0.654, "median_distance_angstrom": 2.362}}, "Si": {"Hf": {"number": 3.694, "median_distance_angstrom": 2.858}, "Ni": {"number": 7.194, "median_distance_angstrom": 2.362}, "Si": {"number": 0.167, "median_distance_angstrom": 2.843}}}, "notes_on_the_results": {"remarks": ["Cell 2 gave no elastic constants. An atom moved by over 0.15 Å under a strain of 1%, which doesn't count as elastic.", "Cell 3 gave no elastic constants. An atom moved by over 0.15 Å under a strain of 1%, which doesn't count as elastic.", "Cell 4 gave no elastic constants. An atom moved by over 0.15 Å under a strain of 1%, which doesn't count as elastic.", "For Si–Si, over half of the pairs counted lie more than 0.4 Å beyond the sum of their covalent radii, so the figures may take in near contacts as well as bonds."]}, "run_times": ["tight r²SCAN relaxation in our DFT code, 6 runs (100 atoms): 37 to 173 s each on 16 vCPUs (AMD EPYC, Intel Xeon).", "r²SCAN relaxations in our DFT code at a strain of each sign, 22 runs (100 atoms): 72 to 259 s each on 16 vCPUs (AMD EPYC, Intel Xeon)."]}